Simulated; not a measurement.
{"formula": "Zr6CuAl", "space_group": "I4/mmm", "property": "electric field gradients and quadrupole couplings", "method": {"name": "r²SCAN", "program": "dft", "known_error": "In our tests on 74 crystals, 83 quadrupole couplings of various elements lay typically 10% from the measured ones, and within 25% four times in five, though small ones can be far off."}, "notes": ["The gradients are for atoms at rest. Vzz is the tensor's principal value of largest size. A coupling is the size of eQVzz/h, for the isotope's tabulated quadrupole moment Q (Stone, IAEA, INDC(NDS)-0833, 2021). A site's number counts its element's sites in the structure's order."], "caution": "Some of these results are doubtful; see the notes after them.", "structure": {"cell": {"a": 4.561, "c": 16.176}, "sites": [["Zr", "4e", 0, 0, 0.2496], ["Zr", "8g", 0, 0.5, 0.1123], ["Cu", "2a", 0, 0, 0], ["Al", "2b", 0, 0, 0.5]], "relaxed_in": "r²SCAN", "starting_structure": "a calculated one from the Alexandria database"}, "values": {"sites": {"Zr1": {"Vzz_1e21_V_per_m2": -0.76, "asymmetry": 0.0, "isotope": "91Zr", "quadrupole_coupling_size_MHz": 3.23, "highest_NQR_line_MHz": 0.969}, "Zr2": {"Vzz_1e21_V_per_m2": -0.49, "asymmetry": 0.18, "isotope": "91Zr", "quadrupole_coupling_size_MHz": 2.07, "highest_NQR_line_MHz": 0.617}, "Cu": {"Vzz_1e21_V_per_m2": -0.46, "asymmetry": 0.0, "Vzz_axis": "along c", "isotope": "63Cu", "quadrupole_coupling_size_MHz": 2.45, "highest_NQR_line_MHz": 1.23}, "Al": {"Vzz_1e21_V_per_m2": -1.0, "asymmetry": 0.0, "isotope": "27Al", "quadrupole_coupling_size_MHz": 3.54, "highest_NQR_line_MHz": 1.06}}}, "ground_state": {"method": "r²SCAN", "program": "dft", "energy_above_hull_meV_per_atom": 91, "magnetic_order": "none"}, "notes_on_the_results": {"notes": ["By Löwdin's projections, Cu's d orbitals hold 9.67 electrons, and dxy + dx²−y² − (dxz + dyz)/2 − dz² is −0.01, with z along the axis of Vzz. These counts move charge from anions to cations, so they compare only between sites with like neighbours, and to about 0.03 electron. A positive imbalance makes Vzz more positive, but uneven p orbitals, which aren't counted, often outweigh it.", "At Zr1, Zr2 and Al, a coarser mesh of k-points may change the gradient by up to a quarter, or by 0.04 × 10²¹ V/m² where it is small."]}, "run_times": {"this_property": ["r²SCAN single point with electric field gradients (8 atoms, 2,352 k-points): 15 s on 16 vCPUs (AMD EPYC).", "r²SCAN single point with electric field gradients (8 atoms, 1,125 k-points): 19 s on 4 vCPUs (AMD EPYC).", "r²SCAN single point (8 atoms, 512 k-points): 23 s on 4 vCPUs (AMD EPYC).", "Together these used 6.8 vCPU-minutes."]}}